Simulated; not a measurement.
{"formula": "GaCr2O6", "space_group": "P4_2/mnm", "property": "magnetic ordering temperature, exchange couplings and magnons", "method": {"name": "r²SCAN linear response, with a classical Monte Carlo", "program": "The DFT code and UppASD 6.0.2"}, "notes": ["The spins are turned slightly, with all the electrons free to relax, and the energy is mapped on E = −Σ J e·e over pairs of unit vectors, so a positive J favours parallel spins.", "The response leaves out the U with which the crystal was relaxed.", "The Curie–Weiss temperature is much rougher than an ordering temperature, and can have the wrong sign where couplings compete.", "A coupling's neighbours are the number of such pairs that an atom of its first site has, on average.", "The remaining notes are on the crystal's structure and ground state.", "r²SCAN+U can choose the wrong magnetic order, or give one to a crystal that really has none."], "caution": "Some of these results are doubtful; see the notes after them.", "structure": {"cell": {"a": 4.438, "c": 8.771}, "sites": [["Ga", "2a", 0, 0, 0], ["Cr", "4e", 0, 0, 0.3337], ["O", "4f", 0.3102, 0.3102, 0], ["O", "8j", 0.2985, 0.2985, 0.329]], "relaxed_in": "r²SCAN+U (U = 1 eV on Cr)", "starting_structure": "a calculated one from the Alexandria database"}, "values": {"curie_temperature_K": 465, "mean_field_temperature_K": 644, "curie_weiss_temperature_K": 644, "model_keeps_the_order": true, "magnon_bandwidth_meV": 396, "spin_wave_stiffness_meV_Å2": 511, "exchange_stiffness_pJ_per_m": 7.1, "mean_spins_with_what_they_induce_μB": {"Cr": 1.5}, "chief_couplings": [{"pair": "Cr–Cr", "distance_Å": 2.92, "neighbours": 1, "J_meV": 55.1}, {"pair": "Cr–Cr", "distance_Å": 3.46, "neighbours": 4, "J_meV": 21.0}, {"pair": "Cr–Cr", "distance_Å": 4.44, "neighbours": 4, "J_meV": 4.1}, {"pair": "Cr–Cr", "distance_Å": 5.31, "neighbours": 4, "J_meV": 1.9}, {"pair": "Cr–Cr", "distance_Å": 5.39, "neighbours": 4, "J_meV": -0.46}, {"pair": "Cr–Cr", "distance_Å": 5.39, "neighbours": 4, "J_meV": 0.4}]}, "ground_state": {"method": "r²SCAN+U", "program": "dft", "energy_above_hull_meV_per_atom": 89, "magnetic_order": "ferromagnetic"}, "notes_on_the_results": {"notes": ["An oxide or a halide without a gap is often a false metal, whose couplings can be far from the real crystal's.", "In this calculation it is a metal.", "All of one atom's couplings add up to: Cr +166 meV. The model fades them out between 12 and 24 Å, and each sum is of the faded ones, though the chief couplings are given whole.", "In the model this order is stable against every small turn, so no spiral, canting or other order lies lower.", "The magnons are from linear spin-wave theory without anisotropy. The higher magnons would be broadened by the electrons' spin flips.", "The response is on a k-mesh of 512 points, with a smearing of 0.1 eV.", "A metal's distant couplings converge slowly. In our test on 142 metals of up to 16 atoms, by the force theorem, a k-mesh 1.5 times as fine, with the couplings faded out by 36 Å, changed the mean-field temperature by a median 1%. It changed those stiffnesses and magnon speeds that we would give as values by a median 3%, and one in ten by over 14%, and it reversed the order's stability against small turns in 9 of the metals.", "The remaining notes are on the crystal's structure and ground state.", "The crystal comes out as a metal with its U, which suits insulators: a U favours moments, and an order of charges or orbitals that would open a gap can be missed."]}, "run_times": {"this_property": ["r²SCAN single point (18 atoms, 100 k-points, spin-polarised, light settings): 30 s on 4 vCPUs (Intel Xeon).", "r²SCAN single point with exchange couplings (18 atoms, 512 k-points, spin-polarised): 9.1 min on 4 vCPUs (Intel Xeon).", "UppASD, classical Heisenberg Monte Carlo temperature scan with the model's ground state and spin waves (4 spins and 2,692 couplings per cell, supercells of some thousands of spins): 7.5 min on 2 vCPUs (AMD EPYC).", "Together these used 53 vCPU-minutes."]}}